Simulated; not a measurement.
{"formula": "Cs3YBi2S6", "space_group": "C2/m", "property": "Bader charges", "method": {"name": "r²SCAN+rVV10, with Bader's analysis of the density", "program": "our DFT code", "known_error": "In our tests on over 100 crystals, our DFT code's and VASP's mean charges of an element differed by 0.01 e in the median, and by about 0.3 e at most, in perchlorates, where our DFT code's match a calculation with all the electrons."}, "notes": ["A Bader charge is not an oxidation state: in a salt it's usually smaller, and in an alloy it also counts how the atoms share the space.", "Our own script averages the atoms' charges, and gives any maximum of the density on a bond between two like atoms of a non-metal or metalloid to those atoms.", "The values leave out spin–orbit coupling.", "The remaining notes are on the crystal's structure and ground state.", "Without spin–orbit coupling, the gap in r²SCAN+rVV10 of a compound of Pb, Bi or Po can be far wider than the real one, as it is in PbTe and Bi₂Te₃.", "With spin–orbit coupling a gap in r²SCAN+rVV10 is usually too narrow, so it needn't be nearer the real one than the gap without."], "values": {"mean_charges_e": {"Cs": 0.79, "Y": 2.04, "Bi": 1.38, "S": -1.19}, "mean_basin_volumes_Å3": {"Cs": 35.6, "Y": 14.9, "Bi": 22.4, "S": 31.6}}, "structure": {"cell": {"a": 7.159, "b": 12.4, "c": 8.362, "beta": 106.59}, "sites": [["Cs", "2a", 0, 0, 0], ["Cs", "4g", 0, 0.3307, 0], ["Y", "2d", 0, 0.5, 0.5], ["Bi", "4h", 0, 0.1665, 0.5], ["S", "4i", 0.2376, 0, 0.6889], ["S", "8j", 0.2253, 0.3372, 0.6878]], "relaxed_in": "r²SCAN+rVV10", "starting_structure": "a calculated one from the Alexandria database"}, "ground_state": {"method": "r²SCAN+rVV10", "program": "our DFT code", "energy_above_hull_meV_per_atom": 0, "magnetic_order": "none"}, "run_times": {"this_property": ["Our DFT code, r²SCAN+rVV10 single point with Bader charges (12 atoms, 108 k-points): 14 s on 16 vCPUs (Intel Xeon)."]}}